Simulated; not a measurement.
{"formula": "MgFe2Cl8", "space_group": "C2/m", "property": "refractive index and optical absorption", "method": {"name": "r²SCAN+U+rVV10 by independent particles, moved to HSE06's gap, without excitons, local fields, phonons or spin–orbit coupling", "program": "dft", "known_error": "We have no test on magnets, and in our tests on 54 other crystals with direct gaps over 1.2 eV, it missed the refractive index measured below the gap by 3% on average."}, "notes": ["In a magnet one shift for all transitions is crude, and those within an ion's own shell, which colour many such crystals, are missing. Local fields would lower the index and the absorption most for light polarised perpendicular to its chains.", "The onsets share the error of HSE06's gap. In our tests on 44 magnetic insulators of 3d metals, HSE06 missed the measured gap, mostly an edge of absorption, by 0.7 eV on average, and was usually too wide.", "The remaining notes are on the crystal's structure and ground state.", "In our tests on five chlorides and bromides, the gap in r²SCAN with a U was up to 1.5 eV too narrow.", "r²SCAN+U+rVV10 can choose the wrong magnetic order, or give one to a crystal that really has none."], "caution": "The crystal's structure or ground state is in some doubt; see the notes after the results.", "structure": {"cell": {"a": 12.688, "b": 7.418, "c": 6.013, "beta": 93.76}, "sites": [["Mg", "2a", 0, 0, 0], ["Fe", "4i", 0.1763, 0, 0.6234], ["Cl", "4i", 0.1679, 0, 0.2518], ["Cl", "4i", 0.3402, 0, 0.7367], ["Cl", "8j", 0.0851, 0.2282, 0.7635]], "relaxed_in": "r²SCAN+U+rVV10 (U = 2.5 eV on Fe)", "starting_structure": "a calculated one from the Alexandria database"}, "values": {"refractive_index_at_long_wavelengths": 1.83, "electronic_permittivity": 3.34, "refractive_index_at_589_nm": 1.9, "refractive_index_at_589_nm_by_polarisation": {"along b": 1.81, "at 3° from c": 1.9, "nearly perpendicular to the bc plane": 1.99}, "birefringence_at_long_wavelengths": 0.135, "birefringence_at_589_nm": 0.179, "abbe_number": 13, "onset_of_direct_absorption_at_1_per_μm_eV": 3.51, "onset_above_band_gap_eV": 0.06, "onset_of_direct_absorption_at_10_per_μm_eV": 3.62, "direct_absorption_at_589_nm_per_μm": 0, "efficiency_of_an_ideal_solar_cell_0.5_μm_thick_by_direct_absorption_percent": 1.2}, "ground_state": {"method": "r²SCAN+U+rVV10", "program": "dft", "energy_above_hull_meV_per_atom": 62, "magnetic_order": "antiferromagnetic"}, "notes_on_the_results": {"notes": ["Every transition is moved up by 0.83 eV, which makes the least direct gap 3.49 eV, as in HSE06. The band gap in HSE06 is 3.45 eV, and without phonons nothing is absorbed between the two.", "The transition across r²SCAN+U+rVV10's least direct gap is weak: its Kane energy 2|p|²/m is 0.02 eV, as a mean over polarisations. That is summed over the 3 transitions within about 0.03 eV of the lowest. The first transition at that point whose mean Kane energy is 1 eV or more lies 2.31 eV higher.", "The polarisations' onsets lie close together: their spread, from where one reaches 1 per μm to where all do, is 0.05 eV.", "Up to 10 eV, the mean ε₂, smoothed by 0.1 eV, has peaks of 3.9 at 3.9 eV, 1.9 at 5.8 eV, 1.1 at 6.7 eV and 1.2 at 7.3 eV.", "The remaining notes are on the crystal's structure and ground state.", "The crystal's relaxation moved far from the starting structure."]}, "run_times": {"this_property": ["HSE06 single point with band energies (22 atoms, 18 k-points, bands at 6 k-points, spin-polarised): 33 s on 32 vCPUs (AMD EPYC).", "r²SCAN+U+rVV10 single point with independent-particle optics (22 atoms, 72 k-points, 220 bands, k·p interpolation between the k-points, spin-polarised): 1.7 min on 16 vCPUs (AMD EPYC).", "r²SCAN+U+rVV10 single point with independent-particle optics (22 atoms, 72 k-points, 1 k-point for the optics, 65 empty bands, spin-polarised): 59 s on 16 vCPUs (Intel Xeon).", "Together these used 61 vCPU-minutes."]}}